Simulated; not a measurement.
{"title": "Selective deposition: RuCp₂ [bis(cyclopentadienyl)ruthenium] on a layer of the inhibitor aniline on bare Ru(0001)", "layer": {"each_molecule_binds_by": "aniline → C₆H₆N* + ½ H₂", "molecules_in_the_full_cell": 3, "molecules_per_nm2": 1.9, "note": "The layer is taken as given here, whether or not it would form and last at a process's temperature."}, "notation": "A star marks what is bound to the surface, and an inhibitor's group is written as its formula in square brackets.", "series": [{"series": "Selective deposition: RuCp₂ [bis(cyclopentadienyl)ruthenium] on a layer of aniline on each surface", "what_changes": "the surface"}, {"series": "Selective deposition: each precursor on a layer of aniline on bare Ru(0001)", "what_changes": "the precursor"}, {"series": "Selective deposition: RuCp₂ [bis(cyclopentadienyl)ruthenium] on a layer of each inhibitor on bare Ru(0001)", "what_changes": "the inhibitor"}], "method": {"slab": "The slab was cut from the bulk crystal, with 4 atomic layers. The lowest 2 are held at the bulk's places. Its pattern was then repeated in a wider cell. Learned potentials proposed the layer's packing. For this record DFT relaxed all but the 50 held atoms of the slab's 139 (Ru₁₀₀C₁₈H₁₈N₃), in a periodic cell of 13.49 by 13.49 Å at 120° (1.57 nm²) that is 27.5 Å high. Those atoms and that height are the full layer's.", "dft": "Plane-wave PAW DFT, with a cutoff of 510 eV (around which the plane waves fade out), a 2×2 mesh of k-points shifted from Γ by 0.5 and 0.5 of a step, Gaussian smearing of 0.2 eV and a dipole correction. Each gas is one molecule in a box, at the same cutoff. Structures were converged on r²SCAN+rVV10's own forces, to 0.05 eV/Å, or at worst 0.1, unless a doubt says otherwise, by our optimiser, in which a learned potential only chooses the next point. Each energy is then a single point with a search for lower electronic states, magnetic ones included. The values in optB88-vdW and rev-vdW-DF2 are such single points on r²SCAN+rVV10's structures, and not those methods' own minima or saddles.", "search": "The structures were proposed by the potential PET-MAD (PET-MAD-S 1.6, learned from r²SCAN without spin), with D3(BJ) added. For binding, the whole precursor was dropped on the layer from up to 32 starts, and the lowest were briefly annealed with the layer. A reaction's own start counts as bound too, unless the potential's way in to it has a hump that would hinder it. A lower start behind such a hump is noted, or listed as a reaction if it binds by over 1.8 eV. Each search's energies count from the lowest, in DFT, of a few forms of the layer alone, among them any lower one that it had itself made. These reactions were searched, unless a note says otherwise: the sort that is fastest on the clean face and up to two others, at the roomiest places that the layer leaves, and the likeliest of a few sorts of attack on the inhibitor. For each, the precursor was lowered into the layer from up to 32 starts, held with its bonds half made, and annealed. The lowest structures were climbed to saddles, or scanned along those bonds. Where the top was low, the precursor was also drawn back out by stages, to look for a higher point on its way in. DFT then converged the best path's top and its products, but didn't follow the path between them. A saddle has a negative curvature in DFT along the reacting bonds, and may have soft unstable motions besides. Where none was reached, the top is a structure that springs held, without the springs' energy, which can lie above or below the true saddle. Where the way in has a top too, the values are for the one whose free energy at 500 K is estimated to be higher, and each rate takes whichever is higher by its own method and temperature. A second learned potential also annealed some of the best structures, and its structure is used where DFT found that clearly lower. A lower pose or path, or another reaction altogether, may exist.", "states": "All of these are r²SCAN+rVV10's, unless a key names another method. An atom's number is its place in the cell, and a bonded neighbour is any atom within about 1.3 times the sum of the covalent radii, which at a saddle can be a mere contact. Energies count from the surface before the step, with any arriving gas far away. The dipole is the whole cell's, and is positive where its positive end is on top. The room above a site is the mean distance to the inhibitors' nearest heavy atom from points 1.5, 3 and 4.5 Å above it, each counted up to 6 Å. Positions are those of the precursor and the atoms that hold it, with the vacuum along +z.", "rates": "Rates are by transition-state theory, from each named method's energies on r²SCAN+rVV10's structures, with a value for each temperature. The spread is the range of the methods' logarithms. rev-vdW-DF2 and optB88-vdW are close kin, so their agreement shows little. Gases are ideal, with their translation, rigid rotation, symmetry number and spin. Estimated vibrations come from a rule of ours, which turns a gas's rigid motions into soft vibrations and is fitted to calculated ones, so their prefactors are only typical ones. On 919 calculated states, most of them outside that fit, it misses the free energy's thermal part by 12% on average (about 13-fold in a rate at 280 °C), and by far more with bulky ligands, so it's shifted to match a like calculated state where there is one. For a bulky precursor that is bonded or reacting on an insulator's layer, that shift instead comes from fits of ours to how tightly its structure is held, made on about 4,000 calculated states. With each face left out in turn, they miss those states' thermal part by 5% on average (about threefold in a rate at 250 °C). They're less sure in the most crowded states, and at a top that is no saddle. On a conductor's layer the same fits are used, and are less sure, since they were made on insulators. They're corrected there by half of their mean miss on the clean face, for that precursor or else for others. Every site is taken to cover 0.2 nm², to match the calculated one, to ignore its neighbours and to trap each molecule that strikes it while it's empty. Desorption follows from that by detailed balance. “At once” marks a constant over kT/h, about 10¹³ s⁻¹, where this theory fails and no spread is given. A reaction's rate is how fast an unreacted site is converted for good, if that were its only reaction. A product can fall back until its by-product leaves, or until a further step uses it up, which is assumed to take a second. Only the time that a site spends unreacted is counted, so a rate can exceed that step's. An H atom that splits off an arriving molecule on a metal is assumed not to return. The rate includes the wait for a molecule, so it can't exceed the collisions, and methods that all reach that limit may still differ on the barrier. Tunnelling, other conformers and a weakly bound molecule's free gliding are left out, so the spread isn't the whole error. These are single steps on an ideal face, and not rates of growth."}, "known_errors": ["This method's transition states missed our check against measurements: r²SCAN+rVV10 put 18 of 19, mostly of small molecules on silicon and metals, lower against the gas than experiments do, and was off by 0.38 eV on average (76% of their mean size, or 3.7 decades in a rate at 250 °C), and rev-vdW-DF2 by 0.30 eV (59%). A second check judged r²SCAN+rVV10's mean errors by pass marks that we fixed beforehand. Its measurements are mostly of small molecules, and its desorptions mostly of weakly bound ones, near 200 K. The 55 free-energy barriers to desorption from metals were 22% off, mostly too high, which passes, but is no better than guessing one value for all (rev-vdW-DF2 was 30% off, mostly too low, and misses). Without Au and Ag r²SCAN+rVV10's error is 32%, which would miss. The 31 on bare oxides and graphite were 18% off, which passes (rev-vdW-DF2 was 29% off, and misses). The 20 prefactors of desorption were 1.5 decades off, mostly too high, which only just passes, but is no better than guessing one value for all. The 16 free-energy barriers to a first reaction on metals were 26% off, mostly too low, which misses (rev-vdW-DF2 was 26% off, mostly too low, and misses). The 14 free-energy barriers to a layer's decomposition on metals were 51% off, mostly too high, which misses, and is no better than guessing one value for all (rev-vdW-DF2 was 50% off, and misses). The worst was four times too high, in a perfect layer that left its fragments no free site, and 3 more layers gave no value. The 10 chances that a precursor reacts at a collision were 4.2 decades off, too high in 8, which misses, and is no better than guessing one value for all (rev-vdW-DF2 was 4.0 decades off, too high in 8, and misses). About half of those references are our estimates from the dose that saturates a face, whereas the calculation is for its best site. The 12 chances that H₂ or CH₄ reacts at a collision with a metal were 1.6 decades off, too high in 12, which passes (rev-vdW-DF2 was 1.0 decades off, too high in 10, and passes). The 43 full layers' densities were 27% off, which misses. On metals the outcome was right for 42 of 43 molecules that react on heating, and 18 of 27 that leave whole, which misses. Another 5 of its slowest cases hadn't ended. No rate was checked for a precursor of Mo, Ru or Hf, on a native oxide, or for any precursor on a layer.", "The layer is one packing in a small periodic cell, on an ideal slab, and a missing molecule repeats in every cell. A real layer has a range of gaps, and boundaries and dirt, and can spread aside to make room. A co-reactant can also change it, as by hydrolysing a silane's remaining ligands. So these numbers don't say whether a real film grows. No barrier in a layer has been checked against a measurement.", "Forty cases on layers were searched again, from another seed and with twice the effort. In r²SCAN+rVV10, 76 bound states moved by 0.06 eV on average (5% of the binding), and three were lower by 0.2 to 0.9 eV. 126 reactions' tops moved by 0.15 eV (13% of their mean distance from the gas's level): 12 were lower by 0.2 to 1.3 eV, and 14 higher by 0.2 to 1.0. So the fastest rate at 250 °C moved over a hundredfold on 17 of 75 faces. Both searches share their potentials and their rules for sites, and can miss the same path.", "Outside the rates, energies are electronic ones, extrapolated to no smearing, with no zero-point, thermal or entropy terms and no spin–orbit coupling. They hold for this slab and coverage, and the slab's size wasn't varied for this case.", "These are calculated steps on ideal slabs, and no forecast of whether or where a film grows, even where the methods agree. A rule that we built on such steps called 22 of 50 published cases of selective deposition rightly (44%), where always saying “no selectivity” gets 25."], "on_the_full_layer": {"the_layer_alone": {"room_above_the_roomiest_site_Å": 3.2, "work_function_eV": 3.72, "dipole_e_Å": 1.22}, "binding": {"value": {"quantity": "adsorption energy of the whole precursor, which is negative where it binds", "eV": {"r²SCAN+rVV10": -0.93, "optB88-vdW": -0.97, "rev-vdW-DF2": -0.76}, "agreement": "The slab's 3 methods with dispersion agree on the sign, and span 0.21 eV, or 23% of r²SCAN+rVV10's value."}, "held_by": "no bond or hydrogen bond, going by distances", "shortest_distances_Å": {"its H to the face's Ru": 2.79}, "height_of_its_Ru_above_the_undisturbed_layer's_highest_heavy_atom_Å": 2.6, "bader_charge_of_the_bound_molecule_e": -0.05}, "reactions": [{"sort": "scission of one of its C–H bonds", "equation": "RuCp₂ → C₁₀H₉Ru* + H*, by C–H scission"}, {"sort": "an attack at the inhibitor's own N–H", "equation": "[C₆H₅N]H* + RuCp₂ → [C₆H₅N]Ru(C₅H₅)* + CpH"}], "rates": {"celsius": [150, 250, 350], "gas_pressure_Pa": 10, "log10_collisions_with_a_site_per_second": [4.2, 4.2, 4.1], "the_whole_molecule": {"vibrations": "estimated", "entropy_of_adsorption_J_per_mol_K_at_250_C_and_1_bar": -160, "desorption": {"log10_prefactor_per_second_at_250_C": 16.3, "arrhenius_activation_energy_eV_at_250_C": {"r²SCAN+rVV10": 0.82, "rev-vdW-DF2": 0.65, "optB88-vdW": 0.86}, "log10_rate_constant_per_second": {"r²SCAN+rVV10": [6.5, 8.4, 9.6], "rev-vdW-DF2": [8.6, 10.1, 11.1], "optB88-vdW": [6.1, 8.1, 9.4], "spread": [2.5, 2.0, 1.7]}}, "log10_share_of_sites_taken_if_it_did_not_react": {"r²SCAN+rVV10": [-2.3, -4.2, -5.5], "rev-vdW-DF2": [-4.3, -5.9, -6.9], "optB88-vdW": [-1.9, -3.9, -5.2], "spread": [2.4, 2.0, 1.7]}}, "reactions": [{"equation": "RuCp₂ → C₁₀H₉Ru* + H*, by C–H scission"}, {"equation": "[C₆H₅N]H* + RuCp₂ → [C₆H₅N]Ru(C₅H₅)* + CpH, where the inhibitor's group is in square brackets", "vibrations": "estimated", "over_its_transition_state_from_the_bound_molecule": {"log10_prefactor_per_second_at_250_C": 12.3, "log10_rate_constant_per_second": {"r²SCAN+rVV10": [-16.0, -10.6, -7.0], "rev-vdW-DF2": [-14.9, -9.7, -6.2], "optB88-vdW": [-15.6, -10.3, -6.6], "spread": [1.1, 0.9, 0.8]}}, "log10_rate_per_site_per_second_if_it_were_the_only_reaction": {"r²SCAN+rVV10": [-18.3, -14.9, -12.5], "rev-vdW-DF2": [-19.2, -15.6, -13.1], "optB88-vdW": [-17.4, -14.1, -11.8], "spread": [1.8, 1.5, 1.3]}}]}}, "on_the_layer_with_one_molecule_missing": {"the_layer_alone": {"room_above_the_roomiest_site_Å": 4.9, "work_function_eV": 4.07, "dipole_e_Å": 0.94}, "binding": {"value": {"quantity": "adsorption energy of the whole precursor, which is negative where it binds", "eV": {"r²SCAN+rVV10": -2.4, "optB88-vdW": -1.96, "rev-vdW-DF2": -2.05}, "agreement": "The slab's 3 methods with dispersion agree on the sign, and span 0.44 eV, or 18% of r²SCAN+rVV10's value."}, "held_by": "bonding of its Ru to the face's Ru and bonding of its C to the face's Ru", "shortest_distances_Å": {"its C to the face's Ru": 2.15, "its Ru to the face's Ru": 2.56}, "height_of_its_Ru_above_the_undisturbed_layer's_highest_heavy_atom_Å": 0.1, "bader_charge_of_the_bound_molecule_e": -0.45}, "reactions": [{"sort": "scission of one of its C–H bonds", "equation": "RuCp₂ → C₁₀H₉Ru* + H*, by C–H scission"}], "not_searched": ["No further reaction was searched, since in the learned potential the precursor reacts freely with the face itself."], "rates": {"celsius": [150, 250, 350], "gas_pressure_Pa": 10, "log10_collisions_with_a_site_per_second": [4.2, 4.2, 4.1], "the_whole_molecule": {"vibrations": "estimated", "entropy_of_adsorption_J_per_mol_K_at_250_C_and_1_bar": -174, "desorption": {"log10_prefactor_per_second_at_250_C": 17.0, "arrhenius_activation_energy_eV_at_250_C": {"r²SCAN+rVV10": 2.37, "rev-vdW-DF2": 2.02, "optB88-vdW": 1.93}, "log10_rate_constant_per_second": {"r²SCAN+rVV10": [-11.2, -5.8, -2.1], "rev-vdW-DF2": [-7.1, -2.4, 0.7], "optB88-vdW": [-6.0, -1.6, 1.4], "spread": [5.2, 4.2, 3.5]}}, "log10_share_of_sites_taken_if_it_did_not_react": {"r²SCAN+rVV10": [0.0, 0.0, 0.0], "rev-vdW-DF2": [0.0, 0.0, 0.0], "optB88-vdW": [0.0, 0.0, 0.0], "spread": [0.0, 0.0, 0.0]}}, "reactions": [{"equation": "RuCp₂ → C₁₀H₉Ru* + H*, by C–H scission"}]}}, "run_times": ["annealing of the layer with the learned potential PET-MAD and D3(BJ), 2 runs (126 to 139 atoms): 431 to 497 s each on 16 vCPUs (AMD EPYC).", "search for the precursor's poses on the layer with the learned potential PET-MAD and D3(BJ), 2 runs (147 to 160 atoms): 538 to 693 s each on 16 vCPUs (AMD EPYC).", "search for the precursor's reaction in the layer with the learned potential PET-MAD and D3(BJ), 3 runs (147 to 160 atoms): 1,416 to 2,337 s each on 16 vCPUs (AMD EPYC, Intel Xeon).", "r²SCAN+rVV10 relaxation of a molecule in the DFT code, with the learned potential PET-MAD choosing the steps, 2 runs (11 to 21 atoms): 41 to 56 s each on 8 vCPUs (AMD EPYC, Intel Xeon).", "r²SCAN+rVV10 single point of a molecule in the DFT code, with a search for lower electronic states, 2 runs (11 to 21 atoms): 45 to 103 s each on 8 vCPUs (AMD EPYC, Intel Xeon).", "r²SCAN+rVV10 relaxation, with the learned potential PET-MAD choosing the steps, 13 runs (126 to 160 atoms): 83 to 1,268 s each on 16 vCPUs (AMD EPYC, Intel Xeon).", "anneals by molecular dynamics, and relaxations with a learned potential, and not DFT, 8 runs (147 to 160 atoms): 70 to 189 s each on one shared H100.", "r²SCAN+rVV10 single point, with a search for lower electronic states, 12 runs (126 to 160 atoms): 1,488 to 9,146 s each on 16 vCPUs (AMD EPYC, Intel Xeon).", "r²SCAN+rVV10 search for a saddle in the DFT code, with the learned potential PET-MAD choosing the steps, 4 runs (147 to 160 atoms): 294 to 3,937 s each on 16 vCPUs (AMD EPYC, Intel Xeon).", "rev-vdW-DF2 single point, with a search for lower electronic states, 11 runs (126 to 160 atoms): 472 to 3,026 s each on 16 vCPUs (AMD EPYC, Intel Xeon).", "optB88-vdW single point, with a search for lower electronic states, 11 runs (126 to 160 atoms): 535 to 3,338 s each on 16 vCPUs (AMD EPYC, Intel Xeon).", "rev-vdW-DF2 single point of a molecule in the DFT code, with a search for lower electronic states, 2 runs (11 to 21 atoms): 14 to 24 s each on 8 vCPUs (AMD EPYC).", "optB88-vdW single point of a molecule in the DFT code, with a search for lower electronic states, 2 runs (11 to 21 atoms): 13 to 22 s each on 8 vCPUs (AMD EPYC)."]}